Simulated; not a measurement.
{"formula": "Sr3Ga4Al2", "space_group": "P-6m2", "property": "relaxed structure and formation energy", "method": {"name": "r²SCAN", "program": "dft", "known_error": "On alloys and other crystals with few anions or none in our tests, it missed measured formation enthalpies by 0.05 eV per atom and volumes by 1.5% on average. Its competing phases and elements may have used any of our builds. Put on one zero, their energies agreed within 0.13 meV per atom in nine of ten, but about one magnetic run in fifty ended in another state."}, "notes": ["A learned potential took the relaxation's first steps, and DFT finished it. No distortion of lower symmetry was looked for, except any that an order of spins or orbitals brings, so the crystal may be unstable against one.", "The hull is built from a list of measured and predicted phases of these elements, in the same method. Most of those were relaxed by a learned potential and then loosely by DFT, which in a few left the potential's cell as it was.", "The states at the Fermi level are averaged over about 0.1 eV.", "A label such as Sr1 counts that element's sites, in the structure's order.", "The formation energy is relative to fcc Sr (ferromagnetic in r²SCAN, unlike the real metal; the moments lower that metal by about 8 meV per Sr atom), α-Ga and fcc Al.", "Our list of phases has no other structure of this formula, so none was compared."], "values": {"formation_energy_eV_per_atom": -0.493, "energy_above_hull_meV_per_atom": 13, "cohesive_energy_eV_per_atom": 3.15, "band_gap_eV": 0.0, "states_at_fermi_level_per_eV_per_atom": 0.42, "unenhanced_sommerfeld_coefficient_mJ_per_K2_per_mol_of_atoms": 0.98, "density_g_per_cm3": 4.15, "volume_Å3_per_atom": 26.49, "magnetic_order": "none", "dimensions_of_bonding": 3, "is_polar": false, "nearest_neighbours_Å": {"Al–Al": 2.52, "Ga–Al": 2.52, "Ga–Ga": 2.52, "Sr–Ga": 3.46}, "neighbours": {"Sr1 and Sr2": "9 Ga at 3.46 to 3.49 Å and 3 Al at 3.49 Å", "Sr3": "6 Ga (3 at 3.46 and 3 at 3.47 Å) and 6 Al at 3.52 Å", "Ga1, Ga2, Ga4 and Ga5": "3 Ga at 2.52 Å and 6 Sr at 3.46 to 3.47 Å", "Ga3": "3 Al at 2.52 Å and 6 Sr at 3.49 Å", "Al1 and Al2": "3 Al at 2.52 Å and 6 Sr at 3.52 Å", "Al3": "3 Ga at 2.52 Å and 6 Sr at 3.49 Å"}, "lowest_mixture_of_other_formulas": [{"formula": "SrGaAl", "space_group": "P-6m2", "share_of_atoms": 0.667, "formation_energy_eV_per_atom": -0.458, "structure_is_from": "the Materials Project"}, {"formula": "SrGa2", "space_group": "P6/mmm", "share_of_atoms": 0.333, "formation_energy_eV_per_atom": -0.602, "structure_is_from": "the Materials Project"}], "energy_above_that_mixture_meV_per_atom": 13}, "structure": {"cell": {"a": 4.373, "c": 28.793}, "sites": [["Sr", "2g", 0, 0, 0.0823], ["Sr", "2g", 0, 0, 0.25], ["Sr", "2g", 0, 0, 0.4146], ["Ga", "1c", "1/3", "2/3", 0], ["Ga", "1e", "2/3", "1/3", 0], ["Ga", "2h", "1/3", "2/3", 0.1661], ["Ga", "2h", "1/3", "2/3", 0.3327], ["Ga", "2i", "2/3", "1/3", 0.332], ["Al", "1d", "1/3", "2/3", 0.5], ["Al", "1f", "2/3", "1/3", 0.5], ["Al", "2i", "2/3", "1/3", 0.1662]], "relaxed_in": "r²SCAN", "before_relaxation": {"source": "a calculated one from the Alexandria database", "space_group": "P-6m2", "cell": {"a": 4.394, "c": 28.982}, "sites": [["Sr", "2g", 0, 0, 0.0828], ["Sr", "2g", 0, 0, 0.2499], ["Sr", "2g", 0, 0, 0.4156], ["Ga", "1c", "1/3", "2/3", 0], ["Ga", "1e", "2/3", "1/3", 0], ["Ga", "2h", "1/3", "2/3", 0.1662], ["Ga", "2h", "1/3", "2/3", 0.3334], ["Ga", "2i", "2/3", "1/3", 0.332], ["Al", "1d", "1/3", "2/3", 0.5], ["Al", "1f", "2/3", "1/3", 0.5], ["Al", "2i", "2/3", "1/3", 0.1665]]}}, "notes_on_the_results": {"notes": ["The relaxed crystal is itself among the listed phases, one from Alexandria.", "The relaxation ended with a net 0.21 μB in its cell of 18 atoms, which counts as only a trace, so the final run had no spin."]}, "run_times": {"relaxation_and_ground_state": ["The learned potential PET-MAD, first guess at the structure, which DFT may not use (18 atoms): 12 s on 4 vCPUs (AMD EPYC).", "r²SCAN single point, 2 runs (18 atoms): 21 s (128 k-points, light settings) and 35 s (27 k-points, spin-polarised) on 4 vCPUs (AMD EPYC).", "r²SCAN single point, 2 runs (18 atoms): 18 s (242 k-points) and 23 s (128 k-points, spin-polarised, light settings) on 16 vCPUs (AMD EPYC).", "r²SCAN relaxation (18 atoms, 162 k-points, spin-polarised, 5 steps): 45 s on 16 vCPUs (AMD EPYC).", "r²SCAN single point with band energies (18 atoms, 162 k-points, bands at 74 k-points): 27 s on 16 vCPUs (AMD EPYC).", "Together these used 35 vCPU-minutes."]}}